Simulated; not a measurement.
{"formula": "LiSbF6", "space_group": "R-3", "property": "refractive index and optical absorption", "method": {"name": "r²SCAN by independent particles, moved to HSE06's gap, without excitons, local fields, phonons or spin–orbit coupling", "program": "dft", "known_error": "In our tests on 54 crystals with direct gaps over 1.2 eV, it missed the refractive index measured below the gap by 3% on average, while Abbe numbers were about a quarter too high, and absorption near the edge was often only half the measured."}, "notes": ["If p, d or f levels of Sb form a band edge, spin–orbit coupling mixes them, which can brighten a weak or forbidden transition, though not one that parity forbids.", "The onsets rest on HSE06's gap, which is too narrow in such halides, and leave out excitons, which lower a real edge and so take back part of that error. In our tests on five, that gap lay from 1.5 eV under the measured edge of absorption to 0.3 above it.", "The remaining notes are on the crystal's structure and ground state.", "The gap of a halide in r²SCAN is typically 25 to 35% too narrow, by our tests."], "caution": "The crystal's structure or ground state is in some doubt; see the notes after the results.", "structure": {"cell": {"a": 5.09, "c": 13.609}, "sites": [["Li", "3a", 0, 0, 0], ["Sb", "3b", 0, 0, 0.5], ["F", "18f", 0.0113, 0.3856, 0.2471]], "relaxed_in": "r²SCAN", "starting_structure": "a calculated one from the Materials Project"}, "values": {"refractive_index_at_long_wavelengths": 1.43, "electronic_permittivity": 2.04, "refractive_index_at_589_nm": 1.43, "birefringence_at_long_wavelengths": 0.001, "birefringence_at_589_nm": 0.001, "abbe_number": 90, "onset_of_direct_absorption_at_1_per_μm_eV": 8.06, "onset_above_band_gap_eV": 0.29, "onset_of_direct_absorption_at_10_per_μm_eV": 8.29, "direct_absorption_at_589_nm_per_μm": 0, "efficiency_of_an_ideal_solar_cell_0.5_μm_thick_by_direct_absorption_percent": 0.0}, "ground_state": {"method": "r²SCAN", "program": "dft", "energy_above_hull_meV_per_atom": 0, "magnetic_order": "none"}, "notes_on_the_results": {"notes": ["Every transition is moved up by 1.51 eV, which makes the least direct gap 7.77 eV, as in HSE06. That is also its band gap, to within 0.02 eV.", "The transition across r²SCAN's least direct gap, at Γ, is forbidden or nearly so: its Kane energy 2|p|²/m is under 0.01 eV. The first transition at that point whose mean Kane energy is 1 eV or more lies 0.31 eV higher.", "The polarisations' onsets lie close together: their spread, from where one reaches 1 per μm to where all do, is 0.03 eV.", "Up to 15 eV, the mean ε₂, smoothed, has peaks of 1.6 at 9.2 eV, 3.1 at 12.1 eV, 1.6 at 13.3 eV and 2.6 at 14.1 eV.", "The remaining notes are on the crystal's structure and ground state.", "Learned potentials relaxed some other structures of this formula and put them higher, and DFT didn't calculate them, so one may still be lower."]}, "run_times": {"this_property": ["HSE06 single point with band energies (8 atoms, 4×4×4 k-mesh, bands at 1 k-point): 8 s on 16 vCPUs (AMD EPYC).", "r²SCAN single point with independent-particle optics, 2 runs (8 atoms, 196 k-points): 5 s (1 k-point for the optics, 17 empty bands) and 63 s (25 empty bands) on 4 vCPUs (AMD EPYC).", "Together these used 6.7 vCPU-minutes."]}}